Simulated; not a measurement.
{"title": "The resistivity that dilute Cl adds to Al3Zr (L12)", "method": "Plane-wave PAW DFT in our DFT code, at 570 eV with a Fermi–Dirac smearing of 0.1 eV. In a small cell of 64 sites, r²SCAN relaxed each defect from one or more shaken starts with no symmetry, and the lowest end was searched for lower electronic and magnetic states in each functional but LAK, which is run without spin, and only where r²SCAN finds no moment. A moment that gains under 0.01 eV is dropped. That form, and up to two within 0.2 eV of it, were then relaxed with their symmetry held in a large cell of 216 sites at the crystal's own lattice, which chose between them. The resistivity is that of a lone defect in the infinite metal, to all orders in the large cell's self-consistent potential (on 3×3×3 k-points), and is averaged over its equivalent sites and orientations. One at.% is one defect for each 100 of the crystal's atoms. PBEsol, RPBE and LAK take the same structure, scaled to their own volume of the crystal. It's the cold, dilute limit, with no phonons, clusters or Kondo effect, and with no spin–orbit coupling unless that is named.", "our tests": "In our r²SCAN tests on about ten symmetric defects in six good metals, a denser mesh or a smearing of 0.04 eV changed the resistivity by at most 2%, and a cell of half the size by at most 4% (or 5% for one very weak scatterer). On 28 impurities' places, about twice as many fresh starts of the same kinds found nothing lower by more than about 0.01 eV, but other kinds of start often did. The functionals' spread is no bound on the error. Every guest between the sites also had a separate search, which began with it in a host atom's place. That found a lower form for about one in twelve, all in compounds, and their records give that form or tell of it. About half of all the guests between the sites also had a wider search in VASP, which led to a form lower than ours for about 4% of them, so some of the rest probably have one too. Where H, B, C, N, O, F, P, S, Cl or Ar stands for a host atom, it was also searched from farther off that site. That found a lower form or pair at about one site in five, as their records say. Other guests had that search only in a few roomy hosts. About 600 of the searched sites also had a wider search in VASP, which led to a still lower form or pair at about 4% of them, so some of the rest probably have one too.", "lab check": "This method passed its lab check on elemental metals. The main method differed from the measured residual resistivities of 67 solutes and vacancies, in 12 elemental metals, by 30% on average, where our limit for passing is 35%. The 6 vacancies were off by a factor of 1.6 on average (5 too high), and the 12 solutes in cobalt by a factor of 1.6 on average (11 too low). The worst was a magnetic solute, too low by a factor of 4.9 in r²SCAN, but within a quarter in three other functionals. The main method differed from 6 less certain values, among them Ru's only two, by a factor of 2.3 on average. We found no measurement for Rh, Ir or a compound.", "host": {"formula": "Al3Zr", "structure": "L12", "space group": "Pm-3m (221)", "a, b and c in r²SCAN, Å": [4.087, 4.087, 4.087]}, "defects": [{"defect": "Cl between the sites", "the added resistivity in the dilute limit, in µΩ·cm per at.%, as a mean over directions": {"r²SCAN": 16.4, "PBEsol": 15.7, "RPBE": 15.7, "LAK": 16.7}, "the methods' range, as % of their mean": 6, "that resistivity from the small cell, in r²SCAN": {"relaxed": 16.0}, "the relaxed defect, in r²SCAN": {"nearest atoms' distances from it, Å (and those of their sites in the perfect crystal)": ["3 Al at 2.23 (1.67)", "1 Zr at 2.57 (2.36)"], "largest move of a host atom, Å": 0.58, "swelling of the crystal at a fixed number of sites, Å³, from the stress": 29.0, "Bader charge, e": -1.39, "host atoms' median Bader charges, e": {"Zr": 0.78, "Al": -0.26}}, "search": {"starts": 4, "of which ended in this form": 4}}, {"defect": "Cl on the Zr site", "the added resistivity in the dilute limit, in µΩ·cm per at.%, as a mean over directions": {"r²SCAN": 9.77, "PBEsol": 9.18, "RPBE": 9.32, "LAK": 10.0}, "the methods' range, as % of their mean": 9, "that resistivity from the small cell, in r²SCAN": {"relaxed": 10.1, "with the host's atoms left on their sites": 10.3}, "the relaxed defect, in r²SCAN": {"nearest atoms' distances from it, Å (and those of their sites in the perfect crystal)": ["12 Al at 2.84 (2.89)"], "largest move of a host atom, Å": 0.05, "swelling of the crystal at a fixed number of sites, Å³, from the stress": 2.7, "Bader charge, e": -1.09, "host atoms' median Bader charges, e": {"Zr": 0.79, "Al": -0.27}}, "search": {"starts": 2, "of which ended in this form": 2}}, {"defect": "Cl bound to a vacancy on the Al site", "the added resistivity in the dilute limit, in µΩ·cm per at.%, as a mean over directions": {"r²SCAN": 16.5, "PBEsol": 16.0, "RPBE": 16.0, "LAK": 16.5}, "the methods' range, as % of their mean": 3, "that resistivity from the small cell, in r²SCAN": {"relaxed": 16.5, "with the host's atoms left on their sites": 15.4}, "the relaxed defect, in r²SCAN": {"nearest atoms' distances from it, Å (and those of their sites in the perfect crystal)": ["1 Al at 2.36 (2.15)", "2 Zr at 2.70 (2.62)", "2 Al at 2.76 (2.59)"], "largest move of a host atom, Å": 0.22, "distance from the site's middle, Å": 0.74, "swelling of the crystal at a fixed number of sites, Å³, from the stress": 11.4, "Bader charge, e": -1.07, "host atoms' median Bader charges, e": {"Zr": 0.79, "Al": -0.26}}, "search": {"starts": 2, "of which ended in this form": 2}}], "where it sits": {"about": "Each place's energy over the lowest one's, in eV, with any host atom that it replaces returned to the crystal. Vibrations are left out, and this doesn't say how much dissolves. The energies depend on the host's chemical potentials, and are given at the two outer bounds, where one of its own point defects costs nothing. A compound that forms a second phase first can stop an eV or more short of either. A functional is left out if those defects lack it, or if in it they would form by themselves. A place that is lowest at both bounds is lowest at any composition, and otherwise these don't settle it.", "at the bound that is rich in Al": {"between the sites": {"r²SCAN": 3.27, "PBEsol": 3.63, "RPBE": 3.29}, "on the Zr site": {"r²SCAN": 0.0, "PBEsol": 0.0, "RPBE": 0.0}, "bound to a vacancy on the Al site": {"r²SCAN": 1.21, "PBEsol": 1.59, "RPBE": 1.25}}, "at the bound that is rich in Zr": {"between the sites": {"r²SCAN": 2.53, "PBEsol": 2.49, "RPBE": 2.4}, "on the Zr site": {"r²SCAN": 0.62, "PBEsol": 0.21, "RPBE": 0.22}, "bound to a vacancy on the Al site": {"r²SCAN": 0.0, "PBEsol": 0.0, "RPBE": 0.0}}, "halfway between those": {"between the sites": {"r²SCAN": 2.59, "PBEsol": 2.95, "RPBE": 2.73}, "on the Zr site": {"r²SCAN": 0.0, "PBEsol": 0.0, "RPBE": 0.0}, "bound to a vacancy on the Al site": {"r²SCAN": 0.29, "PBEsol": 0.69, "RPBE": 0.51}}}, "series": ["The resistivity of Cl between the sites in conductors for wiring", "The resistivity of foreign atoms between the sites of Al3Zr (L12)", "The resistivity of Cl in place of an atom in conductors for wiring", "The resistivity of foreign atoms on the Zr site of Al3Zr (L12)", "The resistivity of foreign atoms on the Al site of Al3Zr (L12)"], "structures, in r²SCAN": {"crystal": {"primitive vectors, Å": [[4.0868, 0.0, 0.0], [0.0, 4.0868, 0.0], [0.0, 0.0, 4.0868]], "atoms, Å": ["Zr 0 0 0", "Al 0 2.0434 2.0434", "Al 2.0434 0 2.0434", "Al 2.0434 2.0434 0"], "supercell, in primitive vectors": [[3, 0, 3], [0, 3, 3], [0, -3, 3]]}, "Cl between the sites": {"place in the crystal, Å": [1.365, -1.365, 1.365], "nearest atoms, from there": ["Cl 0 0 0", "Al 0.802 1.92 0.802", "Al -1.92 -0.802 0.802", "Al 0.802 -0.802 -1.92", "Zr -1.483 1.483 -1.483", "Al 0.669 -0.669 2.822", "Al 0.669 -2.822 0.669", "Al 2.822 -0.669 0.669", "Zr -1.395 1.395 2.797", "Zr -1.395 -2.797 -1.395", "Zr 2.797 1.395 -1.395", "Al -1.414 3.429 0.681", "Al 0.681 3.429 -1.414", "Al 0.681 1.414 -3.429", "Al -1.414 -0.681 -3.429", "Al -3.429 -0.681 -1.414", "Al -3.429 1.414 0.681", "Zr -1.382 -2.74 2.74", "Zr 2.74 1.382 2.74", "Zr 2.74 -2.74 -1.382", "Al 0.675 3.469 2.883", "Al 0.675 -2.883 -3.469", "Al 2.883 -0.675 -3.469", "Al 2.883 3.469 0.675", "Al -3.469 -2.883 0.675", "Al -3.469 -0.675 2.883", "Zr 2.703 -2.703 2.703"]}, "Cl on the Zr site": {"place in the crystal, Å": [0.0, 0.0, 0.0], "nearest atoms, from there": ["Cl 0 0 0", "Al 0 2.007 2.007", "Al 2.007 0 2.007", "Al 2.007 2.007 0", "Al 0 2.007 -2.007", "Al 2.007 0 -2.007", "Al 0 -2.007 -2.007", "Al 0 -2.007 2.007", "Al 2.007 -2.007 0", "Al -2.007 -2.007 0", "Al -2.007 0 -2.007", "Al -2.007 0 2.007", "Al -2.007 2.007 0", "Zr 0 4.115 0", "Zr 0 0 4.115", "Zr 0 0 -4.115", "Zr 0 -4.115 0", "Zr 4.115 0 0", "Zr -4.115 0 0"]}, "Cl bound to a vacancy on the Al site": {"place in the crystal, Å": [0.0, 2.043, 2.043], "nearest atoms, from there": ["Cl 0.541 0.502 0", "Al -2.006 -2.017 0", "Al -2.039 -0.007 -2.066", "Al -2.039 -0.007 2.066", "Al 2.047 -2.128 0", "Al -2.071 2.117 0", "Zr -0.022 2.074 -2.119", "Zr -0.022 2.074 2.119", "Zr 0.003 -2.098 -2.096", "Zr 0.003 -2.098 2.096", "Al 2.094 -0.023 -2.222", "Al 2.094 -0.023 2.222", "Al 2.133 2.242 0", "Al 0.002 -4.061 0", "Al -0.007 4.072 0", "Al 4.071 0.011 0", "Al -0.002 -0.015 4.074", "Al -0.002 -0.015 -4.074", "Al -4.096 0 0", "Zr 4.082 -2.042 2.04", "Zr 4.082 -2.042 -2.04", "Zr -4.087 -2.044 -2.04", "Zr -4.087 -2.044 2.04", "Al -2.041 -4.089 -2.042", "Al -2.041 -4.089 2.042"]}}, "run_times": ["r²SCAN relaxation of the perfect crystal in our DFT code (4 atoms): 8 s on 8 vCPUs (AMD EPYC).", "r²SCAN relaxations from several starts, without symmetry, in our DFT code, 3 runs (64 to 65 atoms): 498 to 2,811 s each on 16 vCPUs (AMD EPYC 9755, Intel Xeon).", "r²SCAN search for lower electronic states in our DFT code, 3 runs (64 to 65 atoms): 197 to 431 s each on 16 vCPUs (AMD EPYC, AMD EPYC 9755, Intel Xeon 6975P-C).", "PBEsol stresses of the perfect crystal, for its volume, in our DFT code (4 atoms): 16 s on 8 vCPUs (AMD EPYC).", "PBEsol search for lower electronic states in our DFT code, 3 runs (64 to 65 atoms): 93 to 123 s each on 16 vCPUs (AMD EPYC 9755, Intel Xeon).", "RPBE stresses of the perfect crystal, for its volume, in our DFT code (4 atoms): 15 s on 8 vCPUs (AMD EPYC).", "RPBE search for lower electronic states in our DFT code, 3 runs (64 to 65 atoms): 82 to 127 s each on 16 vCPUs (AMD EPYC 9755, Intel Xeon, Intel Xeon 6975P-C).", "r²SCAN relaxation in our DFT code, 3 runs (216 to 217 atoms): 82 to 985 s each on 16 vCPUs (Intel Xeon, Intel Xeon 6975P-C).", "r²SCAN residual resistivity in our DFT code, 8 runs (64 to 217 atoms): 55 to 1,279 s each on 16 vCPUs (Intel Xeon, Intel Xeon 6975P-C, Intel Xeon Platinum 8375C, Intel Xeon Platinum 8488C).", "PBEsol residual resistivity in our DFT code, 3 runs (216 to 217 atoms): 271 to 953 s each on 16 vCPUs (Intel Xeon, Intel Xeon 6975P-C).", "RPBE residual resistivity in our DFT code, 3 runs (216 to 217 atoms): 360 to 733 s each on 16 vCPUs (AMD EPYC 9755, Intel Xeon, Intel Xeon Platinum 8488C).", "LAK stresses of the perfect crystal, for its volume, in our DFT code (4 atoms): 13 s on 8 vCPUs (AMD EPYC).", "LAK residual resistivity in our DFT code, 2 runs (216 to 217 atoms): 576 to 690 s each on 16 vCPUs (AMD EPYC 9755, Intel Xeon).", "r²SCAN single point on the perfect supercell in our DFT code, 2 runs (64 to 216 atoms): 10 to 36 s each on 16 vCPUs (AMD EPYC, Intel Xeon Platinum 8488C).", "PBEsol single point on the perfect supercell in our DFT code (216 atoms): 21 s on 16 vCPUs (AMD EPYC).", "RPBE single point on the perfect supercell in our DFT code (216 atoms): 40 s on 16 vCPUs (Intel Xeon).", "r²SCAN stresses of the perfect crystal, for its volume, in our DFT code (4 atoms): 11 s on 8 vCPUs (AMD EPYC).", "LAK residual resistivity in our DFT code, in which at least one calculation stopped for want of memory: 471 s on 16 vCPUs (Intel Xeon 6975P-C).", "LAK residual resistivity in our DFT code (216 atoms): 33 s on one H100."]}